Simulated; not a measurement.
{"formula": "ZnInSnSe4", "space_group": "Imma", "property": "orbital make-up of the electronic states", "method": {"name": "r²SCAN+rVV10, with Löwdin's projections of the states", "program": "our DFT code", "known_error": "In our tests on 61 crystals, our DFT code and VASP agreed within 0.05 eV on a centre and 1 point on a share nine times in ten, but another choice of orbitals often changes a share by 10 to 60% of itself, and typically moves a centre by 0.1 eV, or by 0.3 for an early metal's d and 0.7 for a metal's p."}, "notes": ["Our DFT code projects the states on free atoms' orbitals, made orthogonal by Löwdin's method, and our own script averages over energy, so counts and shares are approximate.", "A shell's centre is the mean energy of the middle 80% of its filled states, over all its element's atoms, and its marks are the means around their 10% and 90% points. Its count includes its share of the bonds, so a formally empty shell has one too.", "In our tests against measurement (in arXiv:1505.05245 and arXiv:2007.11150), r²SCAN put the d states of Zn and Cd 1.6 to 3.2 eV too high.", "Energies are from the Fermi level, and states are counted down to −17 eV. A shell may have gaps between its marks, so its centre is a mean and needn't be a level. Weight in a distant band can pull a mark far out, and the centre too.", "Densities of states are of both spins, and are converged to about 5%, except beside narrow peaks and in dips. Those at the Fermi level are averaged over about 0.1 eV, so beside a steep edge they take in its tail.", "The rest of the states lies in shells that aren't named, such as most elements' outer s, or in no orbital, as between the atoms. Most metals' empty p shells aren't projected on, so their neighbours' counts and shares take in part of that weight.", "These states are calculated without spin–orbit coupling, which would split In 5p, Se 4p and Sn 5p."], "structure": {"cell": {"a": 7.784, "b": 7.965, "c": 11.342}, "sites": [["Zn", "4e", 0, 0.25, 0.6271], ["In", "4a", 0, 0, 0], ["Sn", "4c", 0.25, 0.25, 0.25], ["Se", "8h", 0, 0.0024, 0.7561], ["Se", "8i", 0.2433, 0.25, 0.0024]], "relaxed_in": "r²SCAN+rVV10", "starting_structure": "a calculated one from the Alexandria database"}, "values": {"filled_shells": {"Zn 3d": {"electrons_per_atom": 10.0, "centre_eV": -7.82, "lower_mark_eV": -8.1, "upper_mark_eV": -7.4}, "In 5s": {"electrons_per_atom": 1.0, "centre_eV": -7.06, "lower_mark_eV": -13.2, "upper_mark_eV": -4.5}, "In 5p": {"electrons_per_atom": 1.6, "centre_eV": null, "lower_mark_eV": null, "upper_mark_eV": -2.7}, "Sn 5s": {"electrons_per_atom": 1.6, "centre_eV": -6.78, "lower_mark_eV": -11.2, "upper_mark_eV": -0.4}, "Sn 5p": {"electrons_per_atom": 1.9, "centre_eV": null, "lower_mark_eV": null, "upper_mark_eV": -2.7}, "Se 4p": {"electrons_per_atom": 4.7, "centre_eV": -3.5, "lower_mark_eV": -6.7, "upper_mark_eV": -1.7}}, "states_at_the_fermi_level_per_eV_per_atom": 0.28, "mean_states_per_eV_per_atom_in_ranges_from_the_fermi_level": {"−1.5 to 0 eV": 0.1, "−0.3 to 0 eV": 0.24, "0 to 0.3 eV": 0.33, "0 to 1.5 eV": 0.25}, "shares_at_the_fermi_level_percent": {"Se 4p": 58, "Sn 5s": 29, "In 5s": 3, "Sn 5p": 1, "In 5p": 1, "the rest": 8}, "states_at_the_fermi_level_per_eV_per_atom_of_its_element": {"Zn 3d": 0.006, "In 5s": 0.065, "In 5p": 0.011, "Sn 5s": 0.56, "Sn 5p": 0.024, "Se 4p": 0.28}}, "ground_state": {"method": "r²SCAN+rVV10", "program": "our DFT code", "energy_above_hull_meV_per_atom": 82, "magnetic_order": "none"}, "notes_on_the_results": {"notes": ["Part of In 5p lies far down, among the s bands, which pull its lower mark down to −14.2 eV, and can pull its centre too, which comes out at −7.09 eV, so neither is given as a value.", "Part of Sn 5p lies far down, among the s bands, which pull its lower mark down to −13.9 eV, and can pull its centre too, which comes out at −5.73 eV, so neither is given as a value.", "Within 1.5 eV of the Fermi level the density of states, per eV and atom and averaged over about 0.1 eV, is highest (0.45) at the lower end of that range. Within 1.5 eV of the Fermi level it is lowest (0.010) at −1.30 eV."]}, "run_times": {"this_property": ["Our DFT code, r²SCAN+rVV10 single point with density of states (14 atoms, 7×7×7 k-mesh, 12×12×12 k-mesh for the density of states): 73 s on 16 vCPUs (AMD EPYC)."]}}